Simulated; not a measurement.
{"property": "capture of carriers at a defect's level", "host": "germanium", "formula": "Ge", "space_group": "Fd-3m", "defect": "Al on a site of Ge next to Al on a site of Ge", "symbol": "Al_Ge–Al_Ge", "level": "(-1/-2)", "series": ["Capture at the levels of Al_Ge–Al_Ge in germanium", "Capture at the (-1/-2) level of Al_Ge in germanium, alone and with a neighbouring defect"], "method": "Every value is calculated by DFT, and not measured, in our plane-wave PAW DFT code. Each is under its method's name: the screened hybrid HSE06; DD-r²SCAN, which is r²SCAN with a share of 1/ε∞ = 0.065 of unscreened exact exchange; the middle-range hybrid HISS; or plain r²SCAN, whose gap is too narrow. The cell has 216 sites, on the measured lattice (at 298 K, doi:10.1107/S0021889875010965), with a shifted 2×2×2 k-mesh and smooth cutoffs centred on 360 eV (HSE06 and HISS) and 390 eV (DD-r²SCAN and r²SCAN). The defect's runs and the band edges take large frozen cores for Ge. Each charge's start came from a search of many sites, shapes and spins in r²SCAN and HSE06, on an earlier build. HSE06 relaxed those starts. To find two states that a downhill path joins, one charge's structure is then given the other charge and relaxed. Each method relaxed both states at those spins, and followed each along the line through the minima, with closed shells kept unpolarised. Lower electronic states were searched for at both minima's structures, and not at the other points. The points take a looser SCF tolerance than the default, which moved a test's energy by under 0.2 meV. Where the carrier leaves its orbital on the defect, the difference of the two curves is extended as a straight line. Levels have Kumagai and Oba's correction (Phys. Rev. B 89, 195205), and count from that method's own band edges. Cross-sections follow Alkauskas, Yan and Van de Walle (Phys. Rev. B 90, 075202), on each method's anharmonic curves. All take HSE06's electron–phonon coupling with the bands within 26 meV of the edge, uncorrected for the cell's charge, and a point charge's Sommerfeld factor at HSE06's harmonic mean mass. That analysis is by our own code. There is no spin–orbit coupling, dispersion term, vibrational entropy or narrowing of the gap by vibrations.", "lab_check": {"result": "This kind missed most of the marks that were set before it was compared with measurements. Only its levels passed. The figures are HSE06's, mostly for Si, Ge and GaN, and no gate oxide or silicon nitride was checked.", "levels": "Passed in HSE06 and DD-r²SCAN, and missed in the other two. 55 of 57 were found, and missed by 0.13 eV on average (10% of the gap), and by up to 0.67. DD-r²SCAN's missed by 0.13, HISS's by 0.18 and r²SCAN's by 0.28. Differences within a host missed by 0.14 eV, which is 90% of their mean size, though those over 0.2 eV had the right sign in 93% of pairs. The only three in oxides (Ga₂O₃ and ZnO) were all about 0.4 eV too shallow (34 to 71% of their depth). HSE06's gaps of GaN and AlN are 8% too narrow, and the other hybrids' 5 to 16% too wide. Oxides' gaps may be further off.", "relaxation_energies": "Missed. 20 were too large by 0.17 eV on average (53% of the measured mean), as an offset and not a factor, and the other hybrids' were larger still. In GaN about 0.07 eV of that comes from how the measured ones are defined. Changes within a host were good to 28%, and those over 0.1 eV had the right sign in 96% of pairs. Ten phonon energies were 37% too low, largely as they leave out the ions beyond the cell.", "light": "Missed. All 16 energies were too low, by 0.45 eV on average (17%; DD-r²SCAN's missed by 12% and HISS's by 11%) and by up to 1.3 in ZnO, though changes over 0.2 eV within a host all had the right sign. Ten widths in GaN were within 11% on average, but their order was unreliable.", "cross_sections": "Missed badly. 30 of 44 got a value. The 16 that release under three times their relaxation energy were off by a median factor of 10, and by up to 10⁵. The other 14 were off by a median factor of about 6,000, and by up to 10¹⁰ or more, nearly all too low, as were all 7 at attractive centres.", "barriers": "Missed. The cross-sections' own had a value for only 11, which missed by 0.02 eV on average, or as much as their size. Of the 16 classical barriers on the curves, 8 were under 0.1 eV, and the rest were 0.12 to 2.3 eV. So a high barrier or a small cross-section here doesn't show that the real capture is slow."}, "known_error": "A random sample, of 69 levels of 25 defects, was repeated in HSE06 in a cell about twice as large, at one k-point. In gaps over 2 eV the levels moved by 0.3% of the gap on average, the relaxation energies by 1.5% of their mean and the barriers by 5% of theirs. In narrower gaps those were 1.3%, 7% and 27%, the last mostly in a few cases. Cross-sections typically moved under twofold, but at worst by over 10⁵ (in Ge). By the later, fuller set of those repeats, about one in nine distances between the minima, and one in seven Huang–Rhys factors, moved by 10% or more. Searching 26 crossings in all coordinates changed their barriers by about 20% of their mean, and lowered 5 by over 0.1 eV. In a small cell, VASP's HSE06 repeated 172 sums of the two relaxation energies to 0.3% of their mean in the wider gaps, and to 0.5% in the narrower. In one more it ended in another electronic state, and was 55% higher. A barrier that rests on an extended curve is rough. Searching 61 defects again, with three times the random moves, found a lower state at 7 of their 183 stable charges (4%).", "definitions": "Q is the mass-weighted distance along the straight line from the higher charge's minimum (x = 0) to the lower's (x = 1). A charge's relaxation energy is its energy at the other's structure above its own minimum. Its phonon energy is from the cell's curvature along Q about that minimum, and its Huang–Rhys factor counts the phonons in its relaxation. A barrier on the curves is the least classical energy at which the two states meet, with the carrier at its band's edge. Tunnelling or a crossing off the line can make a real activation energy far lower, and a repulsive centre's field adds to it. Marcus's is (released − λ)²/4λ, for the mean relaxation energy λ, where the two are within twofold. A capture is inverted if it releases more than the final charge's relaxation energy. Light's energies are vertical ones, between the level and that band's edge. They're given where they lie in the gap and both charges keep the carrier on the defect, and don't show that it glows. A width is at half height, for a Gaussian. It takes one vibration along the line for all those in the cell, and so is narrower than they would give wherever soft and stiff ones both take part. A cross-section is for direct capture by many phonons alone, into one final structure, and is the coefficient over √(3kT/m), with the density-of-states mass. It leaves out capture through excited or hydrogen-like states, other vibrations, Auger capture and light, so a real one can be far larger. The carrier is taken to be in its band, though many oxides trap holes by themselves. A host's atom between the sites, with an empty site beside it, has sometimes just swung aside by about 1 Å, with its bonds whole. A small v is a vacancy.", "notes_with_values_in_HSE06_unless_they_name_another_method": ["Some of these results are doubtful; see the notes after them."], "band_gap_eV": {"HSE06": 0.79, "DD-r²SCAN": 0.7, "HISS": 1.06, "r²SCAN": 0.45}, "level_above_valence_band_eV": {"HSE06": 0.33, "DD-r²SCAN": 0.31, "HISS": 0.5}, "distance_between_the_minima_u½Å": {"HSE06": 1.89, "DD-r²SCAN": 1.76, "HISS": 1.94}, "longest_move_of_an_atom_Å": {"HSE06": 0.08, "DD-r²SCAN": 0.07, "HISS": 0.1}, "states": [{"charge": -1, "net_spin_μB": 1, "structure_in_HSE06": "One Al lies on a 4-fold site of Ge, with 3 Ge at 2.44 Å and 1 Al at 2.62 Å. One Al lies on a 4-fold site of Ge, with 3 Ge at 2.44 Å and 1 Al at 2.62 Å. Those two atoms are 2.62 Å apart.", "relaxation_is_a_rough_one_from_an_extended_curve_in": "HSE06 and DD-r²SCAN", "relaxation_energy_eV": {"HSE06": 0.13, "DD-r²SCAN": 0.11, "HISS": 0.18}, "phonon_energy_meV": {"HSE06": 17, "DD-r²SCAN": 17, "HISS": 20}, "Huang_Rhys_factor": {"HSE06": 7.5, "DD-r²SCAN": 6.8, "HISS": 9.3}}, {"charge": -2, "net_spin_μB": 0, "structure_in_HSE06": "One Al lies on a 4-fold site of Ge, with 3 Ge at 2.44 Å and 1 Al at 2.47 Å. One Al lies on a 4-fold site of Ge, with 3 Ge at 2.44 Å and 1 Al at 2.47 Å. Those two atoms are 2.47 Å apart.", "relaxation_energy_eV": {"HSE06": 0.16, "DD-r²SCAN": 0.14, "HISS": 0.22}, "phonon_energy_meV": {"HSE06": 20, "DD-r²SCAN": 21, "HISS": 24}, "Huang_Rhys_factor": {"HSE06": 8.0, "DD-r²SCAN": 7.0, "HISS": 9.3}}], "electron_capture": {"reaction": "Al_Ge–Al_Ge(-1) + e⁻ → Al_Ge–Al_Ge(-2)", "centre": "repulsive", "energy_released_eV": {"HSE06": 0.46, "DD-r²SCAN": 0.39, "HISS": 0.56}, "barrier_on_the_curves_eV": {"HSE06": 0.11, "DD-r²SCAN": 0.08, "HISS": 0.12}, "Marcus's_barrier_eV": {"HSE06": 0.17, "DD-r²SCAN": 0.14, "HISS": 0.16}, "emitted_light_eV": {"HSE06": 0.3, "DD-r²SCAN": 0.25, "HISS": 0.34}, "its_width_at_0_K_eV": {"HSE06": 0.13, "DD-r²SCAN": 0.13, "HISS": 0.16}, "absorbed_light_that_frees_the_carrier_eV": {"HISS": 0.75}, "direct_multiphonon_cross_section_at_300_K_cm²": {"HSE06": 3.6e-18, "DD-r²SCAN": 7.7e-18, "HISS": 2.2e-18}, "its_range_among_the_hybrids_in_decades": 0.5, "in_HSE06": {"coupling_eV_per_u½Å": 0.0072, "coupling_taken_at": "Al_Ge–Al_Ge(-1)", "Sommerfeld_factor_at_300_K": 0.17, "coefficient_at_300_K_cm³_per_s": 9.1e-11, "cross_section_cm²": {"150 K": 2.3e-19, "450 K": 1.2e-17}, "its_activation_energy_near_300_K_eV": 0.09}}, "hole_capture": {"reaction": "Al_Ge–Al_Ge(-2) + h⁺ → Al_Ge–Al_Ge(-1)", "centre": "attractive", "energy_released_eV": {"HSE06": 0.33, "DD-r²SCAN": 0.31, "HISS": 0.5}, "barrier_rests_on_an_extended_curve_in": "HSE06, DD-r²SCAN and HISS", "barrier_on_the_curves_eV": {"HSE06": 0.11, "DD-r²SCAN": "0.1 to 0.4, by where the extension begins", "HISS": 0.21}, "Marcus's_barrier_eV": {"HSE06": 0.06, "DD-r²SCAN": 0.06, "HISS": 0.11}, "emitted_light_eV": {"HISS": 0.32}, "its_width_at_0_K_eV": {"HISS": 0.13}, "absorbed_light_that_frees_the_carrier_eV": {"HSE06": 0.49, "DD-r²SCAN": 0.45, "HISS": 0.72}, "direct_multiphonon_cross_section_at_300_K_cm²": {"HSE06": 4.2e-14, "HISS": 3.1e-15}, "its_range_among_the_hybrids_in_decades": 1.1, "in_HSE06": {"coupling_eV_per_u½Å": 0.041, "coupling_taken_at": "Al_Ge–Al_Ge(-1)", "Sommerfeld_factor_at_300_K": 5.9, "coefficient_at_300_K_cm³_per_s": 7.9e-07, "cross_section_cm²": {"150 K": 1.9e-14, "450 K": 6.2e-14}, "its_activation_energy_near_300_K_eV": 0.03}}, "agreement_between_methods": {"the_level_lies": {"in the gap's lower half": "HSE06, DD-r²SCAN and HISS"}, "the_lower_barrier_on_the_curves_is": {"neither, within 0.05 eV or both too high": "HSE06", "the electron's": "HISS"}, "the_electron's_capture_is": {"inverted": "HSE06, DD-r²SCAN and HISS"}, "the_hole's_capture_is": {"inverted": "HSE06, DD-r²SCAN and HISS"}, "range_of_λ_among_the_hybrids_as_percent_of_its_mean": 45}, "atoms_in_HSE06": {"orbital_that_takes_the_carrier": "By Löwdin's projections at x = 0.5 and one k-point, which can make like atoms differ, it has 18% on Al1 (mostly p) and 18% on Al2 (mostly p), and 17% on the half of the atoms that is furthest from the defect.", "bonds_and_near_distances_that_change_most_Å_from_-1_to_-2": ["Al1–Al2 2.622 → 2.467", "Ge6–Ge9 2.455 → 2.433", "Ge5–Ge10 2.455 → 2.433", "Ge3–Ge11 2.455 → 2.433", "Ge1–Ge7 2.455 → 2.433", "Ge2–Ge8 2.455 → 2.433"], "columns": "atom | place at x = 0, in Å from the defect's middle | move to x = 1, in Å | moments at x = 0 and 1, in μB", "nearest_atoms": ["Al1 | -0.76 -0.76 -0.76 | 0.04 0.04 0.04 | 0.20 0.00", "Al2 | 0.76 0.76 0.76 | -0.04 -0.05 -0.04 | 0.20 0.00", "Ge1 | 2.11 -0.75 2.12 | 0.01 0.06 0.01 | 0.03 0.00", "Ge2 | 2.11 2.12 -0.75 | 0.01 0.01 0.06 | 0.03 0.00", "Ge3 | -2.12 0.74 -2.12 | -0.01 -0.06 -0.01 | 0.03 0.00", "Ge4 | -0.74 2.12 2.12 | 0.06 0.01 0.01 | 0.03 0.00", "Ge5 | 0.74 -2.12 -2.12 | -0.06 -0.01 -0.01 | 0.03 0.00", "Ge6 | -2.12 -2.12 0.74 | -0.01 -0.01 -0.06 | 0.03 0.00", "Ge7 | 3.53 0.68 3.53 | 0.02 0.00 0.02 | 0.03 0.00", "Ge8 | 3.53 3.53 0.68 | 0.02 0.02 0.00 | 0.03 0.00", "Ge9 | -3.53 -3.53 -0.68 | -0.02 -0.02 0.00 | 0.03 0.00", "Ge10 | -0.68 -3.53 -3.53 | 0.00 -0.02 -0.02 | 0.03 0.00", "Ge11 | -3.53 -0.68 -3.53 | -0.02 0.00 -0.02 | 0.03 0.00"]}, "curves_in_HSE06": {"columns": "x | Q in u½Å | the cell's energy in eV above its own minimum, of Al_Ge–Al_Ge(-1) | of Al_Ge–Al_Ge(-2). Brackets mark a point that the curve leaves out, as one charge's electrons are changing their state there or before it, and a dash one that wasn't obtained.", "points": ["-4.98 | -9.41 | 2.427 | –", "-3.53 | -6.68 | 1.377 | (2.185)", "-2.25 | -4.25 | 0.585 | (1.387)", "-1.06 | -2.00 | 0.135 | 0.621", "0.00 | 0.00 | 0.000 | 0.162", "0.25 | 0.47 | 0.008 | 0.094", "0.50 | 0.95 | 0.031 | 0.043", "0.75 | 1.42 | 0.070 | 0.011", "1.00 | 1.89 | (0.105) | 0.000", "1.91 | 3.61 | (0.365) | 0.160", "2.72 | 5.15 | (0.841) | 0.635", "3.47 | 6.57 | – | 1.436", "4.20 | 7.95 | – | 2.642"]}, "host_crystal": {"primitive_cell_Å": ["0.0000 2.8289 -2.8289", "-2.8285 -2.8288 0.0000", "0.0000 2.8289 2.8289"], "supercell_matrix": [[3, 6, 3], [3, 0, 3], [3, 0, -3]], "nearest_image_Å": 17, "means_over_directions_in_HSE06": {"optical_permittivity": 15.36, "static_permittivity": 15.4}, "masses_of_one_band_and_valley_in_HSE06": {"electron": {"density_of_states": 0.21, "harmonic_mean": 0.12}, "hole": {"density_of_states": 0.39, "harmonic_mean": 0.077}}}, "notes_on_the_results": {"notes_with_values_in_HSE06_unless_they_name_another_method": ["In the search for starts this pair at -1 and -2 lay above its separated parts at every Fermi level, so there it isn't bound, and would last only while they can't move.", "In DD-r²SCAN the range of the hole's barrier includes an extension from a point at which two orbitals seem to mix, which tends to be too high.", "In DD-r²SCAN the curves leave out one or more points at or between the minima, from where the energy or slope breaks from their trend, so barriers beyond that are less sure.", "In r²SCAN a carrier spread over the cell on relaxing, so there are no values."]}, "run_times": ["HSE06 relaxation and search for lower electronic states in our DFT code, 3 runs (216 atoms): 33 to 39 s each on one H100.", "HSE06 in our DFT code: both charges' relaxations, the points of both curves, and the searches for lower electronic states (216 atoms): 379 s on one H100.", "HSE06 relaxation of the perfect supercell, and band edges in the primitive cell, in our DFT code (216 atoms): 15 s on one H100.", "HSE06 electron–phonon couplings with the band edges in our DFT code (216 atoms): 303 s on one H100.", "DD-r²SCAN in our DFT code: both charges' relaxations, the points of both curves, and the searches for lower electronic states (216 atoms): 539 s on one H100.", "DD-r²SCAN relaxation of the perfect supercell, and band edges in the primitive cell, in our DFT code (216 atoms): 21 s on one H200.", "HISS in our DFT code: both charges' relaxations, the points of both curves, and the searches for lower electronic states (216 atoms): 427 s on one H100.", "HISS relaxation of the perfect supercell, and band edges in the primitive cell, in our DFT code (216 atoms): 36 s on one H200.", "r²SCAN in our DFT code: both charges' relaxations, the points of both curves, and the searches for lower electronic states (216 atoms): 3,231 s on 32 vCPUs (AMD EPYC 9755).", "r²SCAN relaxation of the perfect supercell, and band edges in the primitive cell, in our DFT code (216 atoms): 46 s on 32 vCPUs (AMD EPYC)."]}